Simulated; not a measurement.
{"formula": "Sr2CrPaS6", "space_group": "P2_1/c", "property": "refractive index and optical absorption", "method": {"name": "r²SCAN by independent particles, moved to HSE06's gap, without excitons, local fields, phonons or spin–orbit coupling", "program": "dft", "known_error": "We have no test on magnets, and in our tests on 54 other crystals with direct gaps over 1.2 eV, it missed the refractive index measured below the gap by 3% on average."}, "notes": ["In a magnet one shift for all transitions is crude, and those within an ion's own shell, which colour many such crystals, are missing. If p, d or f levels of Pa form a band edge, spin–orbit coupling mixes them, which can brighten a weak or forbidden transition, though not one that parity forbids. r²SCAN misplaces the f levels of Pa, so the transitions from or to them are unreliable.", "Spin–orbit coupling, which is left out, narrows the band gap by an estimated 0.08 eV, and may move the onsets by as much.", "HSE06 can open a false gap in a magnetic chalcogenide, pnictide or intermetallic compound of V, Cr, Fe, Co or Ni that is really a metal, or make a real gap far too wide: in one of our tests three times the measured one.", "The onsets share the error of HSE06's gap. In our tests on 44 magnetic insulators of 3d metals, HSE06 missed the measured gap, mostly an edge of absorption, by 0.7 eV on average, and was usually too wide.", "Coordinates of k are in the reciprocal axes of the conventional cell.", "The remaining notes are on the crystal's structure and ground state.", "Few compounds of Pa have been made, so a missing competing phase is likelier than usual.", "r²SCAN can choose the wrong magnetic order, or give one to a crystal that really has none."], "caution": "The crystal's structure or ground state is in some doubt; see the notes after the results.", "values": {"refractive_index_at_long_wavelengths": 2.64, "electronic_permittivity": 6.94, "refractive_index_at_589_nm": 2.95, "refractive_index_at_589_nm_by_polarisation": {"at 14° from a": 2.92, "at 49° from c": 2.96, "along b": 2.97}, "birefringence_at_long_wavelengths": 0.034, "birefringence_at_589_nm": 0.051, "abbe_number": null, "onset_of_direct_absorption_at_1_per_μm_eV": 2.6, "onset_above_band_gap_eV": 0.13, "onset_of_direct_absorption_at_10_per_μm_eV": 2.71, "direct_absorption_at_589_nm_per_μm": 0, "efficiency_of_an_ideal_solar_cell_0.5_μm_thick_by_direct_absorption_percent": 10.1}, "structure": {"cell": {"a": 6.774, "b": 7.073, "c": 11.797, "beta": 124.25}, "sites": [["Sr", "4e", 0.2254, 0.0706, 0.7468], ["Cr", "2a", 0, 0, 0], ["Pa", "2d", 0.5, 0, 0.5], ["S", "4e", 0.1431, 0.211, 0.4549], ["S", "4e", 0.2466, 0.692, 0.455], ["S", "4e", 0.327, 0.0162, 0.239]], "relaxed_in": "r²SCAN", "starting_structure": "a calculated one from the Alexandria database"}, "ground_state": {"method": "r²SCAN", "program": "dft", "energy_above_hull_meV_per_atom": 0, "magnetic_order": "antiferromagnetic"}, "notes_on_the_results": {"notes": ["Every transition is moved up by 0.73 eV, which makes the least direct gap 2.57 eV, as in HSE06. The band gap in HSE06 is 2.47 eV, and without phonons nothing is absorbed between the two.", "The transition across r²SCAN's least direct gap, at the zone-boundary point k = (0, 0.5, 0), is forbidden or nearly so: its Kane energy 2|p|²/m is under 0.01 eV. The first transition at that point whose mean Kane energy is 1 eV or more lies 1.96 eV higher.", "The polarisations' onsets lie close together: their spread, from where one reaches 1 per μm to where all do, is 0.03 eV.", "Up to 10 eV, the mean ε₂, smoothed by 0.1 eV, has peaks of 9.0 at 3.4 eV, 7.9 at 4.8 eV, 7.2 at 5.7 eV and 5.5 at 7.4 eV.", "The mean index rises by 0.4867 from 656 to 486 nm, for an Abbe number of 4.0, which doesn't count, since the crystal absorbs at or near those wavelengths.", "Sunlight (AM1.5G) offers 6.6 mA/cm² above the band gap of 2.47 eV, of which a film 500 nm thick on a mirror, with no reflection at its front, absorbs 5.1 by direct transitions. With only the radiative loss of a perfect absorber with that gap, a film's efficiency would be 10.1%.", "The remaining notes are on the crystal's structure and ground state.", "Without a U, the gap in r²SCAN of a compound with moments on an open d shell can be several times too narrow."]}, "run_times": {"this_property": ["HSE06 single point with band energies (20 atoms, 18 k-points, bands at 8 k-points, spin-polarised): 20 min on 16 vCPUs (Intel Xeon).", "r²SCAN single point with independent-particle optics, 2 runs (20 atoms, 90 k-points, spin-polarised): 75 s (1 k-point for the optics, 88 empty bands) and 21 min (141 empty bands, k·p interpolation between the k-points) on 16 vCPUs (AMD EPYC).", "Together these used 11 vCPU-hours."]}}